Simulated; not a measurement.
{"formula": "SrLu2O4", "space_group": "Cmcm", "property": "barrier to an ion's migration", "of": {"ion": "O", "charge": -2, "mechanism": "interstitial", "path": "the easiest"}, "method": {"name": "HSE06 in a supercell, on paths from nudged elastic bands in the learned potential PET-MAD", "program": "The DFT code, with UPET 0.3.1 and ASE 3.30 for the paths", "known_error": "In our tests on 21 barriers of charged defects in insulators, nearly all of them vacancies, HSE06 missed the measured one by 0.16 eV on average and was too low in 17, where r²SCAN missed by 0.13 eV."}, "notes": ["The barrier is the least energy, above the lowest form of one isolated interstitial, at which the hops that were found join into an endless path. The energy to make the interstitial, its binding to other defects, and zero-point motion are left out.", "The potential's own figures, the hops' lengths and the size corrections come from structures that the learned potential PET-MAD relaxed and DFT didn't. The potential was trained on r²SCAN, and has no notion of charge.", "Each energy has its own size correction, for the strain between the defect and its periodic copies, which the potential finds in a cell of 280 atoms.", "HSE06 samples the supercell's whole zone with one special k-point.", "The search follows a limited number of forms and hops, and can miss a lower path.", "Fixed settings of the search for hops, unless a run says otherwise: BFGS relaxes the defect's forms to 0.015 eV/Å or for 150 steps, whichever comes first. Each hop is first relaxed halfway along, in up to 5 of the roomiest ways past the atoms in between. Only hops that may bear on a barrier, and a few more, get a band, by one of those ways. Another way gets one only if its middle lies below that band's top, so a lower way can be missed. A band starts with 5 to 9 images between its ends, and has springs of 1 eV/Å² and the improved tangent. FIRE moves it to 0.3 eV/Å or for 25 steps, and then, with its top image climbing and looser limits for the others, to 0.04 eV/Å or for 80 steps. A band that passes a resting place is split there. A top image that hasn't settled is then moved on its own, by BFGS. A hop is given up if its ends relax to other places, if over 0.12 eV/Å is left on its top image, or if an atom jumps over 2.2 Å between images. In a larger cell BFGS relaxes each form and saddle to 0.01 eV/Å or for 110 steps, with a saddle kept from moving along its unstable mode, or along its band if none is found. It counts as lost there if its fastest atom's distance to one of its 4 nearest neighbours changes by over 0.3 Å. Any band still running 120 minutes into the search is stopped, and so is any relaxation at 180 minutes.", "Fixed settings of the denser bands in PET-MAD: up to 12 hops that still have no saddle, and may decide the easiest path or the barrier that was asked for, get such bands from two starts, and keep the lower. Those have 7 to 35 images between their ends, whatever number the run has set, and springs of 5 eV/Å². FIRE moves them whole for up to 250 steps, and only then do their top images climb, by BFGS. They are given up 220 minutes into the search, and in this potential the search's other two limits on time are 180 minutes longer than usual.", "Fixed settings of DFT's correction of a hop: it takes up to 10 quasi-Newton steps, which start from the potential's force constants and move no atom over 0.2 Å. They end once the next is predicted to change the energy by under 0.02 eV, or 0.06 after the last that is allowed, and that change is added. A saddle whose first forces reach 0.15 eV/Å (rms) is also tested by a step off it, if any step is left. HSE06 takes its own such steps after the semilocal functional's, from that one's geometry and force constants wherever it has settled the cell.", "The remaining notes are on the crystal's structure and ground state.", "The gap in r²SCAN is typically 20 to 30% too narrow, by our tests."], "caution": "Some of these results are doubtful; see the notes after them.", "structure": {"cell": {"a": 3.295, "b": 10.907, "c": 10.968}, "sites": [["Sr", "4c", 0, 0.113, 0.25], ["Lu", "8f", 0, 0.3667, 0.0721], ["O", "4a", 0, 0, 0], ["O", "4c", 0, 0.4487, 0.25], ["O", "8f", 0, 0.2639, 0.6077]], "relaxed_in": "r²SCAN", "starting_structure": "a calculated one from the Materials Project"}, "values": {"barrier_eV": 0.32, "path_crosses_the_crystal": "along a", "hops_calculated_in_DFT": [{"between": "form A and form A", "atoms_move_by_Å": [2.04, 2.04], "saddle_above_the_lowest_form_eV": 0.32}], "neighbours_of_the_ion_that_moves_farthest": {"at_the_limiting_saddle": "2 Lu at 2.05 Å and 1 Sr at 2.25 Å", "nearest_other_atom_there": "O at 2.40 Å", "nearest_Lu_there_had_they_not_moved": "2.04 to 2.10 Å"}, "size_correction_in_the_barrier_eV": -0.04, "by_the_learned_potential_alone": {"barrier_eV": 0.26, "energies_along_the_limiting_hop_without_size_correction_eV": [0.01, 0.07, 0.21, 0.29, 0.2, 0.06, 0.0], "limiting_hop_bows_by_Å": 0.2}}, "ground_state": {"method": "r²SCAN", "program": "dft", "energy_above_hull_meV_per_atom": 33, "magnetic_order": "none"}, "notes_on_the_results": {"notes": ["The supercell has 70 atoms and repeats every 9.9 Å, with the crystal's lattice held. The interstitial is made by adding O²⁻, against a uniform background charge, so no polaron goes with it. The lattice is r²SCAN's, and HSE06's own could give another barrier. The potential has no notion of charge, so its own energies may be those of another charge.", "As the potential relaxes it, without DFT, the interstitial can rest in several forms. Form A is at (0.50, 0.05, 0.10), with 2 Lu at 2.03 Å, 2 Sr at 2.33 Å and 4 O at 2.37 to 2.54 Å. Form B, which is 1.24 eV higher, is at (0.40, 0.54, 0.04), with 1 O at 1.45 Å. Form C, which is 1.34 eV higher, is at (0.22, 0.38, 0.25), with 2 Lu at 2.19 Å and 1 O at 1.44 Å. Form D, which is 0.55 eV higher, is at (0.00, 0.13, 0.07), with 3 Lu at 2.12 to 2.27 Å, 1 Sr at 2.27 Å and 4 O at 2.33 to 2.54 Å.", "For comparison, r²SCAN by the DFT code puts the limiting saddle 0.34 eV above the same form of the interstitial, with the same correction for the cell's size, where HSE06 has 0.32. r²SCAN's forces were already small for the interstitial, which it left as the potential had relaxed it.", "On the interstitial as the potential had relaxed it, HSE06 found forces of 0.10 eV/Å (rms), and took 1 step, which moved atoms by up to 0.03 Å. On the saddle as r²SCAN had relaxed it, HSE06 found forces of 0.09 eV/Å (rms), and took 1 step, which moved atoms by up to 0.04 Å.", "Of 40 candidate hops, the potential has a finished band for 10. The search dropped 12 of the 40 beforehand, for lying over about 5 eV halfway or for sliding to another resting place. With no correction for the cell's size, it has the limiting hop's top at 0.29 eV. The lowest hops that this calculation left to the potential are one from form C to form C, in which 2 atoms move together, by 1.02 and 1.02 Å, with its top at 0.49 eV; one from form B to form C, of 3.16 Å along ⟨212⟩, at 1.12 eV; one from form A to form B, of 2.04 Å, at 1.13 eV. Those with no finished band include one from form B to form B, of 0.73 Å along ⟨211⟩, whose roughly relaxed middle lies at 0.26 eV.", "In the supercell the potential has 0.29 eV for the saddle that limits its own easiest path, and on the same structures, with no atom moved, a second potential, PET-OMat, has −0.01 eV.", "The remaining notes are on the crystal's structure and ground state.", "The crystal lies 33 meV per atom above another structure of this formula, one from the Materials Project in space group Pnma."]}, "run_times": {"this_property": ["HSE06 single point, 5 runs: from 10 s (14 atoms, 20 k-points) to 67 s (71 atoms, 1 k-point, charged cell) on 16 vCPUs (AMD EPYC), summing to 4.2 min.", "r²SCAN single point, 4 runs: from 7 s (14 atoms, 20 k-points) to 34 s (71 atoms, 1 k-point, charged cell) on 4 vCPUs (AMD EPYC), summing to 1.7 min.", "The learned potential PET-MAD, relaxations and nudged elastic bands for an interstitial's hops, then single points of the smaller cell in PET-OMat (71 atoms, at least 10 paths, minima and saddles relaxed again with 281 atoms): 3.1 h on 16 vCPUs (AMD EPYC).", "The learned potential PET-MAD, finite-difference Hessian to precondition DFT's steps, 2 runs (71 atoms): 47 to 49 s each on 4 vCPUs (Intel Xeon).", "Together these used 52 vCPU-hours."]}}